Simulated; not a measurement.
{"what": "The passage of one Re atom through monolayer 1H-WS₂ with a vacancy of one W and three of its S neighbours (cut from the upper face).", "series": ["Metals through monolayer 1H-WS₂ with a vacancy of one W and three of its S neighbours (cut from the upper face) (the metal changes)", "Re through openings in monolayer 1H-WS₂ (the opening changes)"], "method": "Plane-wave PAW DFT in our DFT code, with a smooth cutoff about 420 eV, Gaussian smearing of 0.01 eV, a dipole correction and a search for lower electronic states at each minimum and top. Structures, and every value that names no other method, are from r²SCAN+rVV10 on Γ alone, at its own lattice constant. The values of HSE06+rVV10, rev-vdW-DF2, RPBE are single points at those structures, and not their own minima or saddles. HSE06's rVV10 has our DFT code's own fitted damping. RPBE has no dispersion. Each value under energies includes the change that r²SCAN+rVV10 gave on a Γ-centred 3×3 k-mesh. The periodic cell is neutral, with one guest, and the sheet free-standing, with no substrate, metal film or field. Energies are static, with no zero-point or thermal terms, and with collinear spin and no spin–orbit coupling.", "search": "The learned potential PET-MAD-S 1.6 proposed the structures: it dropped the atom on up to ten spots of each face (or of one, where they're alike) and put it at 16 random places in the sheet, all within 2.4 Å of the defect's middle, and relaxed 1 way through, of which 1 had its minima relaxed in DFT. The minima and tops given here were then relaxed in r²SCAN+rVV10, with every atom free and the cell fixed, the tops by a climbing elastic band. The atom was also dropped into the widest channel, and straight over the potential's best landing, in r²SCAN+rVV10 itself. The path is the lowest over all those hops, which may be joined through copies by symmetry. Hops that looked far lower than the highest weren't climbed. No path was tried on which the atom stays behind in place of one of the sheet's, so a lower route may exist.", "lab_check": "The barriers are unchecked, as we found no measured one for a metal's passage through a known opening. Against related measurements, mostly on supported sheets or bulk crystals, r²SCAN+rVV10 missed two of our marks. Taking a top under the free atom's energy plus 0.3 eV as passable, it gave 4 of 5 reported outcomes (3 of them inferred with DFT's help), but not the only one that was blocked, Au at bilayer silica. For K on graphene it gave a binding 46% (0.46 eV) stronger, and a height just over 7% lower, than those on graphite, against marks of 25% and 7%. It met our marks on 6 bond lengths in graphene's holes (1.2% off on average; 4 are EXAFS fits of N-doped carbon powders) and on adatoms' sites and magnetism (5 of 6 right, but not Co's site).", "known_errors": "The search can miss a lower path or minimum. A second one, with other random starts and twice the effort, moved 5 of 58 random cases' barriers by over 0.1 eV: one down by 0.4 eV (53%), and four up by 8 to 14%. Another learned potential led DFT to a barrier over 0.1 eV lower in 2 of 27 (by 4 to 5%), and to such a deeper minimum in 1 of 28 (by 7% of its binding). Cells about twice as large moved 10 barriers by 0.05 eV on average (1.5% of their mean, but 45% of the smallest), and their binding energies by up to 7%, though the cases that depend most on the k-mesh weren't among them. In 4 cases VASP, on the same structures, differed by up to 0.02 eV in the barrier (at most 8%) and up to 0.13 eV in the binding energy (29% of that one).", "definitions": "A minimum counts if the guest has pulled none of the sheet's atoms from its place and lies within 3.2 Å of the defect's axis, or else only where no other was found. A landing is the lowest such one that an atom dropped from that side relaxed into, which can lie within the sheet, or at which the proposed paths stopped at over 2.1 Å from the middle on that side, if the way from there has the same top. A barrier is the path's top over that landing, so it leaves out the energy to get away again afterwards. The binding energy is the free atom's and the empty sheet's, less that of the deepest minimum that counts, which needn't lie on the path. A height is over the sheet's middle plane, as that lies about the atom. The solid metal is hcp Re.", "empty_sheet": {"cell": "W26S51", "unstrained_lattice_constant_A": 3.17, "faces_are_alike": false, "widest_straight_channel_radius_to_the_nuclei_A": 1.7, "cell_moment_muB": {"r²SCAN+rVV10": 0.0, "HSE06+rVV10": 0.0, "rev-vdW-DF2": 0.0, "RPBE": 0.0}, "highest_filled_and_lowest_empty_level_from_the_upper_vacuum_eV": {"r²SCAN+rVV10": [-5.67, -4.69], "HSE06+rVV10": [-5.92, -4.55]}, "about": "This is the lowest form that was found from starts near the plain cut. One whose atoms have hopped to other sites could be lower.", "largest_move_as_the_opening_relaxed_A": 2.45, "rebuilt": "Its lowest form that was found, which is used here, has moved one S from a height of -1.6 to 0.8 Å."}, "free_atom_moment_muB": {"r²SCAN+rVV10": 5.0, "HSE06+rVV10": 5.0, "rev-vdW-DF2": 5.0, "RPBE": 5.0}, "outcome": "From above the atom relaxes as far as it does from below, so no barrier was found on the way in. What holds it back is the depth of its minimum. In r²SCAN+rVV10 the opening holds the atom 7.4 eV more tightly than the perfect sheet does, so getting away costs more than passing.", "energies": {"barrier_from_above_eV": {"r²SCAN+rVV10": 0.0}, "barrier_from_below_eV": {"r²SCAN+rVV10": 0.0}, "binding_energy_eV": {"r²SCAN+rVV10": 8.59, "HSE06+rVV10": 8.44, "rev-vdW-DF2": 8.74, "RPBE": 7.83}, "deepest_minimum_over_the_solid_metal_eV": {"r²SCAN+rVV10": -0.63}, "deepest_minimum_over_an_adatom_on_the_perfect_sheet_eV": {"r²SCAN+rVV10": -7.44, "HSE06+rVV10": -7.61, "rev-vdW-DF2": -7.39, "RPBE": -7.39}}, "agreement": {"binding_energy": "The 4 functionals span 0.91 eV (11% of r²SCAN+rVV10's value), and agree on the sign."}, "landing_from_above": {"height_A": -0.11, "nearest_neighbours_A": {"S": [2.32, 2.32, 2.33], "W": [2.93, 2.93, 3.07, 3.08, 3.16, 3.16]}, "guest_hirshfeld_moment_muB": 0.7, "guest_bader_charge_e": 0.44, "largest_move_of_a_sheet_atom_A": 0.71, "cell_moment_muB": {"r²SCAN+rVV10": 1.0, "HSE06+rVV10": 1.0, "rev-vdW-DF2": 1.0, "RPBE": 1.0}, "highest_filled_and_lowest_empty_level_from_the_upper_vacuum_eV": {"r²SCAN+rVV10": [-5.59, -5.06], "HSE06+rVV10": [-5.87, -4.99]}}, "structures": {"about": "Cartesian positions in Å, from r²SCAN+rVV10, of the guest and of 24 of the sheet's atoms about its way.", "cell": [[14.265, 8.236, 0.0], [-14.265, 8.236, 0.0], [0.0, 0.0, 17.0]], "empty": ["W 3.17 0.02 -0.01", "S 4.71 -0.87 1.56", "S -2.96 1.71 1.44", "S -3.17 1.83 -1.69", "S 1.16 -0.67 0.84", "W -1.57 2.78 -0.19", "S 0.06 1.61 -1.25", "S -1.55 4.51 1.47", "S -1.60 4.61 -1.67", "W 1.62 2.80 -0.10", "S 3.09 1.85 1.53", "S 3.17 1.78 -1.62", "S 1.56 4.56 1.51", "S 1.63 4.58 -1.64", "W -1.62 -2.80 -0.10", "S -0.05 -3.60 1.53", "S 0.05 -3.64 -1.62", "W 1.57 -2.75 -0.01", "S 3.10 -3.64 1.56", "S -3.17 -3.63 1.51", "S -4.68 -0.91 1.47", "S -4.79 -0.91 -1.67", "W -3.19 -0.04 -0.19", "S -1.36 -0.86 -1.25"], "landing_from_above": ["Re -0.11 0.07 -0.10", "W 3.04 -0.04 0.02", "S 4.67 -0.87 1.57", "S -2.96 1.71 1.46", "S -3.15 1.82 -1.67", "S 1.33 -0.77 1.53", "W -1.49 2.65 -0.15", "S 0.06 1.72 -1.72", "S -1.52 4.45 1.46", "S -1.59 4.54 -1.65", "W 1.51 2.68 -0.11", "S 3.06 1.82 1.52", "S 3.12 1.75 -1.59", "S 1.54 4.49 1.47", "S 1.60 4.53 -1.64", "W -1.56 -2.64 -0.11", "S -0.05 -3.56 1.52", "S 0.05 -3.58 -1.59", "W 1.55 -2.61 0.02", "S 3.09 -3.61 1.57", "S -3.12 -3.58 1.47", "S -4.62 -0.91 1.46", "S -4.72 -0.89 -1.65", "W -3.04 -0.04 -0.15", "S -1.46 -0.91 -1.72"]}, "run_times": ["relaxation with r²SCAN+rVV10 in our DFT code (3 atoms): 5 s on 8 vCPUs (AMD EPYC).", "starting structures, relaxed by the learned potential PET-MAD-S 1.6 (77 atoms): 60 s on 4 vCPUs (AMD EPYC).", "r²SCAN+rVV10 relaxations in our DFT code, with searches for lower electronic states, 32 runs (77 to 78 atoms): 67 to 1,159 s each on 16 vCPUs (AMD EPYC, AMD EPYC 9755, Intel Xeon).", "a search for resting places and paths, by the learned potential PET-MAD-S 1.6 (78 atoms): 356 s on 8 vCPUs (AMD EPYC).", "single points in our DFT code, with searches for lower electronic states, by r²SCAN+rVV10, rev-vdW-DF2, RPBE, 4 runs (1 to 78 atoms): 47 to 1,278 s each on 16 vCPUs (AMD EPYC, Intel Xeon).", "HSE06+rVV10 single point in our DFT code, started from r²SCAN+rVV10's, with searches for lower electronic states, 2 runs (78 atoms): 26 s each on one H100.", "HSE06+rVV10 single point in our DFT code, started from r²SCAN+rVV10's, with searches for lower electronic states, 2 runs (1 to 77 atoms): 14 to 35 s each on one H200.", "r²SCAN+rVV10 relaxation of the solid metal in our DFT code (2 atoms): 32 s on 8 vCPUs (AMD EPYC)."]}